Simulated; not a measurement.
{"material": "amorphous Ti₀.₈Hf₀.₂O₂ on monolayer WSe₂", "family": "amorphous insulators on monolayer channels", "design": {"channel": "WSe2", "host": "Ti", "guest": "Hf", "share": 0.2, "nitrogen": 0}, "what": "one periodic stack of amorphous Ti₀.₈Hf₀.₂O₂ and monolayer WSe₂, with two interfaces", "formula": "Hf8Ti32W12H8O84Se24", "method": "A stack is periodic, with one perfect trigonal prismatic sheet of 12 formula units between the two faces of a film of the insulator. The film was melted and quenched alone by the learned potential PET-MAD, with every mass set to 25 u, and four hydrogens on each face, which extra anions balance (two H₂O in an oxide). Restraints kept it within 21 Å, the anions apart, and each hydrogen on an anion near its face. That potential, with D3's dispersion, laid the sheet on the film and set the stack's height. Then r²SCAN+rVV10 relaxed its atoms for up to about eight steps at Γ, and r²SCAN at one other k-point lined up the sheet and the film's middle by the potentials at their atoms. The insulator's edges are medians over 6 cells of the glass alone, which PET-MAD quenched and r²SCAN relaxed. They are from PBE0 with 1/ε∞ of exact exchange, in one snapshot of PET-MAD's zero-point and 300 K vibrations. The sheet is cut from the 2H crystal, as r²SCAN+rVV10 relaxes that. Its edges are the free sheet's in HSE06, each moved as spin–orbit coupling moves r²SCAN's. The code is our DFT code, but for the crystal, the spin–orbit shifts and the glass's ε∞, which are VASP's.", "check_against_measurements": {"summary": "This method failed its check, against 20 barriers for holes by photoemission on MoS₂ and WS₂ of one or more layers. A change of insulator was 1.31 eV off (root mean square), where 0.5 was allowed and predicting no change gives 1.28. The values were 1.0 eV off, and the worst, one each of TiO₂ and ZnO, 2.5 eV. Three changes of channel on silica were 0.95 eV off, against 0.57. Six conduction edges by internal photoemission were from 0.4 eV too low to 1.4 eV too high. These figures are from before hydrogen was tethered to the anions in the melt. The channel's gap, which the barrier for electrons subtracts, is unchecked, as are the density, the permittivity and the bonds.", "properties": {}}, "caveats": ["The barriers rest on the dipoles of the film's faces, which the potential and the assumed amount of hydrogen set, and the standard errors leave that out. The potential feels no long-range field, and nothing keeps a film unpolarised. So a stack's barriers are for the film's middle, between faces whose own can differ by 2 eV. An insulator that is grown on a sheet may meet it quite differently, and its screening of the sheet's gap isn't included.", "A stack has a gap if r²SCAN gives it over 0.3 eV at its one k-point. The others are averaged in, and the mean is unsound if they are the majority.", "By our own rule, a cell is partly crystallised if its cations' strongest Bragg peak is over half a perfect crystal's. Glassy ones have 0.15 to 0.4 of it, and some lie between.", "The hybrid's gaps of these glasses can miss those of real films by about 2 eV either way. Silica's is 9.9 eV against a measured 8.9 (Afanas'ev and Stesmans, 2000).", "The quick quench leaves defects in some films, such as molecules of water, or silicon with under four anions."], "this_stack": {"electron_barrier_ev": 0.162, "hole_barrier_ev": 2.882, "r2scan_gap_at_one_k_point_ev": 1.478}, "mean_of_all_stacks": {"electron_barrier_ev": -0.067, "hole_barrier_ev": 3.11, "percent_with_a_gap": 100.0}, "partly_crystallised": false, "strongest_bragg_peak_of_the_cations": 0.264, "closest_pair_across_without_hydrogen": {"atoms": "Se–O", "angstrom": 3.21}, "hydrogens_on_no_anion": 0, "oxygens_with_two_or_more_hydrogens": 1, "quench_ps": 13.8, "structure_from_learned_potential": {"lattice_angstrom": [[11.424, 0.0, 0.0], [-5.712, 9.894, 0.0], [0.0, 0.0, 26.766]], "sites_fractional": [["W", 0.1675, 0.6631, 0.0598], ["Se", 0.8337, 0.3292, 0.9976], ["Se", 0.834, 0.3304, 0.1219], ["W", 0.3329, 0.9954, 0.0601], ["Se", 0.0009, 0.6629, 0.9975], ["Se", 1.0, 0.6635, 0.1214], ["W", 0.1671, 0.1636, 0.0596], ["Se", 0.8338, 0.8298, 0.9974], ["Se", 0.8348, 0.831, 0.1203], ["W", 0.3337, 0.4968, 0.0599], ["Se", 0.0012, 0.1641, 0.9973], ["Se", 0.0006, 0.1635, 0.1218], ["W", 0.5002, 0.8294, 0.06], ["Se", 0.1674, 0.4965, 0.9975], ["Se", 0.167, 0.4966, 0.1221], ["W", 0.5002, 0.3297, 0.0597], ["Se", 0.1684, 0.9975, 0.9973], ["Se", 0.1667, 0.9967, 0.1218], ["W", 0.6664, 0.6626, 0.0595], ["Se", 0.3343, 0.3303, 0.9976], ["Se", 0.334, 0.33, 0.1219], ["W", 0.8341, 0.998, 0.0593], ["Se", 0.5002, 0.663, 0.9977], ["Se", 0.5013, 0.663, 0.1224], ["W", 0.6679, 0.1627, 0.0601], ["Se", 0.3339, 0.8296, 0.9977], ["Se", 0.3335, 0.8292, 0.1222], ["W", 0.8337, 0.4962, 0.0595], ["Se", 0.5003, 0.1615, 0.9987], ["Se", 0.5004, 0.1633, 0.1219], ["W", 0.002, 0.8307, 0.0591], ["Se", 0.6667, 0.4958, 0.9974], ["Se", 0.6669, 0.4961, 0.1212], ["W", 0.0008, 0.33, 0.0597], ["Se", 0.6665, 0.9961, 0.9976], ["Se", 0.6675, 0.9961, 0.122], ["Ti", 0.6979, 0.6738, 0.2865], ["O", 0.298, 0.3576, 0.7249], ["O", 0.862, 0.5963, 0.6086], ["O", 0.4893, 0.5558, 0.5834], ["O", 0.923, 0.0959, 0.3544], ["O", 0.3868, 0.3333, 0.6423], ["O", 0.8333, 0.1569, 0.5551], ["O", 0.8027, 0.3596, 0.7395], ["O", 0.3415, 0.6268, 0.5231], ["O", 0.5272, 0.4382, 0.4887], ["O", 0.3494, 0.6624, 0.6406], ["O", 0.238, 0.5485, 0.7198], ["O", 0.1149, 0.7543, 0.3951], ["O", 0.7448, 0.0926, 0.73], ["O", 0.1181, 0.3431, 0.3784], ["Ti", 0.5572, 0.1988, 0.6142], ["O", 0.7244, 0.6597, 0.2202], ["O", 0.1439, 0.894, 0.4874], ["Hf", 0.5952, 0.489, 0.635], ["O", 0.8794, 0.666, 0.435], ["Ti", 0.6478, 0.0455, 0.5631], ["O", 0.5481, 0.8521, 0.5718], ["Ti", 0.9872, 0.2989, 0.6001], ["O", 0.9253, 0.1659, 0.657], ["Hf", 0.5935, 0.0055, 0.4159], ["Ti", 0.7741, 0.7309, 0.4605], ["Ti", 0.8917, 0.2616, 0.7144], ["O", 0.5032, 0.5846, 0.6768], ["O", 0.9665, 0.5382, 0.4977], ["Ti", 0.9299, 0.2343, 0.3931], ["Ti", 0.5237, 0.704, 0.3689], ["Ti", 0.2816, 0.2477, 0.4755], ["O", 0.2093, 0.7452, 0.7702], ["O", 0.364, 0.3647, 0.2978], ["O", 0.7376, 0.1685, 0.3724], ["Ti", 0.071, 0.8687, 0.4255], ["O", 0.7055, 0.7, 0.6237], ["O", 0.8297, 0.9372, 0.5909], ["Hf", 0.1979, 0.9352, 0.6334], ["Hf", 0.3394, 0.9458, 0.7698], ["O", 0.147, 0.0969, 0.6565], ["Ti", 0.8266, 0.9165, 0.365], ["O", 0.4416, 0.5128, 0.3798], ["O", 0.1187, 0.602, 0.579], ["O", 0.6218, 0.422, 0.8044], ["O", 0.6239, 0.8455, 0.6688], ["Ti", 0.3049, 0.9749, 0.523], ["O", 0.3976, 0.1062, 0.6467], ["O", 0.7827, 0.6329, 0.5259], ["Hf", 0.3169, 0.1867, 0.7024], ["O", 0.6214, 0.3764, 0.578], ["O", 0.2773, 0.8796, 0.5795], ["O", 0.0469, 0.1565, 0.5785], ["O", 0.6603, 0.9126, 0.3659], ["O", 0.8585, 0.8711, 0.5096], ["O", 0.3256, 0.6468, 0.3636], ["Ti", 0.7996, 0.4751, 0.549], ["O", 0.241, 0.0773, 0.5728], ["Ti", 0.4397, 0.5203, 0.5157], ["O", 0.8913, 0.1527, 0.4517], ["Ti", 0.2328, 0.225, 0.5946], ["Ti", 0.1773, 0.2766, 0.7762], ["Ti", 0.5226, 0.3951, 0.3601], ["O", 0.5131, 0.2964, 0.8911], ["Ti", 0.9977, 0.5585, 0.627], ["O", 0.5387, 0.1476, 0.4295], ["O", 0.5837, 0.6949, 0.4949], ["O", 0.2929, 0.3239, 0.8297], ["O", 0.4221, 0.8687, 0.7118], ["O", 0.6802, 0.7208, 0.4014], ["Ti", 0.3882, 0.1038, 0.384], ["O", 0.0157, 0.2793, 0.7588], ["O", 0.3585, 0.8641, 0.4826], ["Hf", 0.2829, 0.7601, 0.4127], ["O", 0.1088, 0.1319, 0.4801], ["O", 0.62, 0.337, 0.6689], ["O", 0.6575, 0.4152, 0.4064], ["Ti", 0.7082, 0.7446, 0.7013], ["Ti", 0.9504, 0.0176, 0.6412], ["O", 0.3788, 0.1601, 0.4935], ["Ti", 0.6095, 0.923, 0.7307], ["O", 0.4117, 0.945, 0.3778], ["O", 0.5553, 0.6969, 0.3017], ["Hf", 0.9301, 0.074, 0.5139], ["O", 0.4841, 0.7879, 0.4293], ["O", 0.1308, 0.7221, 0.6645], ["O", 0.6456, 0.5127, 0.3155], ["O", 0.4763, 0.2383, 0.7504], ["O", 0.3121, 0.3299, 0.5412], ["Ti", 0.2603, 0.483, 0.4036], ["O", 0.4703, 0.2212, 0.3344], ["O", 0.1809, 0.3717, 0.6266], ["Ti", 0.5238, 0.7181, 0.6188], ["Ti", 0.1325, 0.5372, 0.5167], ["O", 0.1764, 0.1287, 0.7618], ["O", 0.3443, 0.0574, 0.8263], ["O", 0.6563, 0.8033, 0.7567], ["Hf", 0.4243, 0.257, 0.8259], ["O", 0.8742, 0.8898, 0.6922], ["O", 0.636, 0.9833, 0.4904], ["O", 0.2476, 0.9748, 0.7132], ["O", 0.3936, 0.2697, 0.4141], ["O", 0.8778, 0.3921, 0.5835], ["O", 0.2037, 0.015, 0.3912], ["O", 0.9162, 0.4032, 0.4027], ["O", 0.7269, 0.3636, 0.4891], ["O", 0.0714, 0.3698, 0.5348], ["O", 0.5264, 0.9667, 0.7913], ["O", 0.6554, 0.1202, 0.6268], ["O", 0.9833, 0.4075, 0.6626], ["Ti", 0.8561, 0.4867, 0.4399], ["O", 0.8419, 0.8249, 0.3118], ["Ti", 0.8464, 0.7764, 0.5747], ["O", 0.0055, 0.8685, 0.6082], ["Ti", 0.6684, 0.3938, 0.7344], ["O", 0.1887, 0.5719, 0.4457], ["Ti", 0.3084, 0.4776, 0.6724], ["Ti", 0.5535, 0.3034, 0.4635], ["O", 0.7047, 0.5678, 0.7084], ["O", 0.919, 0.8989, 0.4203], ["O", 0.5263, 0.1035, 0.5508], ["O", 0.3003, 0.4231, 0.4618], ["Ti", 0.2692, 0.707, 0.6947], ["Ti", 0.489, 0.7919, 0.5014], ["H", 0.2738, 0.2977, 0.3079], ["H", 0.3647, 0.4497, 0.2974], ["H", 0.722, 0.2441, 0.374], ["H", 0.7968, 0.7323, 0.2018], ["H", 0.1901, 0.6721, 0.7926], ["H", 0.496, 0.2351, 0.9184], ["H", 0.583, 0.0286, 0.8166], ["H", 0.6837, 0.4742, 0.8305]]}, "structure_after_r2scan": {"lattice_angstrom": [[11.424, 0.0, 0.0], [-5.712, 9.894, 0.0], [0.0, 0.0, 26.766]], "sites_fractional": [["W", 0.1597, 0.6404, 0.0543], ["Se", 0.8264, 0.3074, 0.9921], ["Se", 0.8269, 0.308, 0.1168], ["W", 0.3256, 0.9731, 0.0546], ["Se", 0.9931, 0.6403, 0.9918], ["Se", 0.993, 0.6409, 0.1166], ["W", 0.1599, 0.1408, 0.0543], ["Se", 0.8266, 0.8075, 0.9918], ["Se", 0.8277, 0.8088, 0.1152], ["W", 0.3264, 0.4741, 0.0545], ["Se", 0.9939, 0.1416, 0.9917], ["Se", 0.9931, 0.141, 0.1166], ["W", 0.4934, 0.8074, 0.0544], ["Se", 0.1601, 0.4742, 0.9919], ["Se", 0.1598, 0.4741, 0.1168], ["W", 0.4932, 0.3081, 0.0545], ["Se", 0.1608, 0.9748, 0.9916], ["Se", 0.1596, 0.974, 0.1168], ["W", 0.6593, 0.6399, 0.0541], ["Se", 0.3263, 0.3078, 0.9921], ["Se", 0.3264, 0.3074, 0.1169], ["W", 0.8266, 0.9753, 0.0539], ["Se", 0.4928, 0.6404, 0.9919], ["Se", 0.4935, 0.6407, 0.1168], ["W", 0.6607, 0.1405, 0.0547], ["Se", 0.3263, 0.8071, 0.992], ["Se", 0.3264, 0.8068, 0.1169], ["W", 0.8259, 0.4741, 0.0543], ["Se", 0.4933, 0.1396, 0.9933], ["Se", 0.4932, 0.1407, 0.1168], ["W", 0.9946, 0.8079, 0.0539], ["Se", 0.6594, 0.4737, 0.9917], ["Se", 0.6597, 0.4742, 0.1169], ["W", 0.9934, 0.3078, 0.0543], ["Se", 0.6594, 0.9742, 0.9918], ["Se", 0.6602, 0.9737, 0.1169], ["Ti", 0.7054, 0.6853, 0.2878], ["O", 0.31, 0.3647, 0.7237], ["O", 0.8982, 0.6203, 0.605], ["O", 0.4881, 0.5617, 0.5872], ["O", 0.935, 0.1132, 0.3512], ["O", 0.3802, 0.3357, 0.6388], ["O", 0.8334, 0.1607, 0.5557], ["O", 0.7911, 0.3547, 0.738], ["O", 0.3434, 0.6303, 0.524], ["O", 0.5307, 0.4428, 0.4948], ["O", 0.3546, 0.6705, 0.6445], ["O", 0.2351, 0.5482, 0.7207], ["O", 0.1261, 0.7664, 0.395], ["O", 0.748, 0.0908, 0.7312], ["O", 0.1189, 0.3566, 0.3807], ["Ti", 0.5586, 0.2052, 0.6142], ["O", 0.7142, 0.6665, 0.2212], ["O", 0.1435, 0.9037, 0.4878], ["Hf", 0.5838, 0.488, 0.6391], ["O", 0.8896, 0.6789, 0.4371], ["Ti", 0.651, 0.0502, 0.5667], ["O", 0.5444, 0.8579, 0.5757], ["Ti", 0.9917, 0.305, 0.6012], ["O", 0.9245, 0.1712, 0.6568], ["Hf", 0.6165, 0.0237, 0.4195], ["Ti", 0.7843, 0.7446, 0.4632], ["Ti", 0.8909, 0.2609, 0.7137], ["O", 0.5024, 0.5882, 0.6807], ["O", 0.9735, 0.5493, 0.5011], ["Ti", 0.9289, 0.2453, 0.3897], ["Ti", 0.5334, 0.7149, 0.3721], ["Ti", 0.2869, 0.2568, 0.4757], ["O", 0.2328, 0.7628, 0.7702], ["O", 0.3783, 0.3702, 0.2997], ["O", 0.7408, 0.1786, 0.366], ["Ti", 0.0805, 0.8807, 0.4246], ["O", 0.7099, 0.6961, 0.6273], ["O", 0.815, 0.933, 0.5979], ["Hf", 0.196, 0.9389, 0.635], ["Hf", 0.3573, 0.9745, 0.7705], ["O", 0.1523, 0.1075, 0.659], ["Ti", 0.8412, 0.9356, 0.3653], ["O", 0.4493, 0.5226, 0.3807], ["O", 0.133, 0.5896, 0.5822], ["O", 0.5861, 0.407, 0.8034], ["O", 0.6287, 0.8464, 0.6729], ["Ti", 0.3022, 0.9793, 0.5243], ["O", 0.3946, 0.1035, 0.6436], ["O", 0.7874, 0.647, 0.5274], ["Hf", 0.3329, 0.1943, 0.7007], ["O", 0.6404, 0.3904, 0.5869], ["O", 0.2691, 0.8788, 0.5799], ["O", 0.0404, 0.1538, 0.5785], ["O", 0.6733, 0.9229, 0.369], ["O", 0.8616, 0.8907, 0.512], ["O", 0.3384, 0.6613, 0.3665], ["Ti", 0.8185, 0.4908, 0.5517], ["O", 0.2374, 0.0801, 0.5726], ["Ti", 0.4408, 0.5271, 0.519], ["O", 0.8622, 0.141, 0.4454], ["Ti", 0.2269, 0.2254, 0.5949], ["Ti", 0.184, 0.2885, 0.7747], ["Ti", 0.5334, 0.4091, 0.3621], ["O", 0.4703, 0.2781, 0.8917], ["Ti", 0.015, 0.5667, 0.629], ["O", 0.5554, 0.1614, 0.4333], ["O", 0.5858, 0.7028, 0.4998], ["O", 0.2807, 0.3369, 0.8307], ["O", 0.4331, 0.8787, 0.7126], ["O", 0.6839, 0.7253, 0.4072], ["Ti", 0.4048, 0.1157, 0.387], ["O", 0.0165, 0.2795, 0.7571], ["O", 0.3582, 0.8694, 0.4854], ["Hf", 0.2946, 0.7755, 0.4147], ["O", 0.1098, 0.1518, 0.4756], ["O", 0.5709, 0.3228, 0.6787], ["O", 0.6669, 0.4304, 0.4106], ["Ti", 0.7123, 0.7457, 0.7048], ["Ti", 0.9487, 0.0181, 0.643], ["O", 0.3811, 0.1658, 0.4941], ["Ti", 0.612, 0.9228, 0.7352], ["O", 0.4292, 0.96, 0.3814], ["O", 0.5658, 0.7095, 0.3054], ["Hf", 0.9331, 0.0926, 0.5096], ["O", 0.4963, 0.8042, 0.4326], ["O", 0.1398, 0.7285, 0.6664], ["O", 0.6603, 0.5272, 0.3189], ["O", 0.4643, 0.1954, 0.7573], ["O", 0.308, 0.334, 0.5415], ["Ti", 0.2668, 0.4942, 0.4047], ["O", 0.4901, 0.235, 0.3381], ["O", 0.1776, 0.3762, 0.6263], ["Ti", 0.5273, 0.726, 0.6221], ["Ti", 0.1341, 0.5357, 0.5161], ["O", 0.2079, 0.1474, 0.7673], ["O", 0.3194, 0.0381, 0.8318], ["O", 0.6594, 0.8011, 0.7602], ["Hf", 0.3877, 0.2365, 0.8259], ["O", 0.8771, 0.8935, 0.6954], ["O", 0.637, 0.9905, 0.4956], ["O", 0.2484, 0.9792, 0.7121], ["O", 0.4073, 0.2835, 0.4163], ["O", 0.8852, 0.3967, 0.5846], ["O", 0.2195, 0.0295, 0.3937], ["O", 0.9159, 0.4102, 0.4052], ["O", 0.7339, 0.3786, 0.4929], ["O", 0.0653, 0.3634, 0.5301], ["O", 0.5315, 0.9691, 0.795], ["O", 0.6634, 0.1365, 0.6294], ["O", 0.983, 0.4111, 0.6652], ["Ti", 0.8571, 0.4972, 0.4416], ["O", 0.8494, 0.8366, 0.3138], ["Ti", 0.8447, 0.7862, 0.5767], ["O", 0.0039, 0.8839, 0.6105], ["Ti", 0.6582, 0.3891, 0.7385], ["O", 0.1957, 0.5824, 0.4464], ["Ti", 0.3078, 0.4851, 0.6731], ["Ti", 0.5599, 0.3139, 0.4666], ["O", 0.7053, 0.5639, 0.7109], ["O", 0.9284, 0.9121, 0.4208], ["O", 0.5274, 0.1096, 0.5541], ["O", 0.3103, 0.4335, 0.4619], ["Ti", 0.2752, 0.7168, 0.7007], ["Ti", 0.4918, 0.7992, 0.504], ["H", 0.2883, 0.2959, 0.306], ["H", 0.369, 0.4496, 0.2969], ["H", 0.7173, 0.2487, 0.3627], ["H", 0.7647, 0.7368, 0.197], ["H", 0.1635, 0.6981, 0.7917], ["H", 0.4786, 0.2191, 0.9153], ["H", 0.5876, 0.0197, 0.8227], ["H", 0.636, 0.4733, 0.8288]]}, "definitions": "The barrier for holes is the channel's valence edge less the insulator's, and that for electrons is the insulator's conduction edge less the channel's. By our own rule, the glass's valence edge passes over one filled level for every 20 anions, which in oxides usually puts it 0.2 to 0.7 eV under the highest, and with nitrogen can put it further. Its conduction edge passes over up to as many empty levels that are spread over fewer than ten atoms.", "run_times": ["r²SCAN and HSE06 on the channel in our DFT code, 2 runs (3 to 12 atoms): 24 to 45 s each on 16 vCPUs (AMD EPYC, Intel Xeon).", "melt, quench and vibrations of the glass with PET-MAD, 6 runs (105 atoms): 1,801 to 2,863 s each on 4 vCPUs (AMD EPYC).", "r²SCAN relaxation of the glass in our DFT code, 6 runs (105 atoms): 238 to 705 s each on 16 vCPUs (AMD EPYC, Intel Xeon).", "levels of the glass in our DFT code, once with HSE06 and twice with dielectric-dependent PBE0, 6 runs (105 atoms): 349 to 1,155 s each on 16 vCPUs (AMD EPYC, Intel Xeon).", "melt and quench of the film with PET-MAD, 16 runs (132 atoms): 1,188 to 2,340 s each on 4 vCPUs (AMD EPYC, Intel Xeon).", "relaxation of the sheet on the film with PET-MAD and D3, 16 runs (168 atoms): 568 to 807 s each on 4 vCPUs (AMD EPYC).", "r²SCAN+rVV10 relaxation of the stack in our DFT code, 16 runs (168 atoms): 85 to 200 s each on 16 vCPUs (AMD EPYC, Intel Xeon)."]}